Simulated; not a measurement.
{"formula": "GdMg", "space_group": "P4/mmm", "property": "optical response and colour of a metal", "method": {"name": "r²SCAN", "program": "dft", "known_error": "In our tests on 21 metals, its reflectance near 633 nm missed the measured one by 4 percentage points in the median, but by 19 to 28 in copper, TiN and AuAl₂, and in an earlier test by 38 in VN."}, "notes": ["The spectrum is that of independent particles, without local fields or spin–orbit coupling. The free electrons' damping isn't calculated, but taken as 0.1 eV. The transitions between bands are smeared by 0.1 eV, and their lifetimes, which would smooth peaks and dips, are left out.", "A reflectance is a flat surface's at normal incidence, and the colour is that of its mirror reflection in daylight. They and ε are means over polarisations. The film is free-standing and has that mean ε, and the sunlight is AM1.5G. The sphere is far smaller than the wavelength, and a value for a range is a mean over photon energy. The dip is the lowest clear local minimum from 390 to 750 nm, and its place is only rough.", "These are the figures of the magnetic order that is given, and can change much with that order. The plasma energy and colour can be far off if the moments are false. r²SCAN misplaces the f levels of Gd, so the transitions from or to them are unreliable.", "The lowest plasmon is taken as the first energy at which ε₁ rises through zero with an ε₂ under 2, or under 5 if that zero is sharp. The strongest peak of energy loss can lie far higher. Over 8 eV ε₁ often grazes zero, so the plasmon can be many eV wide, and another zero could have counted. Its energy hasn't been tested against measurement.", "The remaining notes are on the crystal's structure and ground state.", "r²SCAN can choose the wrong magnetic order in a metal."], "caution": "The crystal's structure or ground state is in some doubt; see the notes after the results.", "structure": {"cell": {"a": 3.95, "c": 3.622}, "sites": [["Gd", "1a", 0, 0, 0], ["Mg", "1d", 0.5, 0.5, 0.5]], "relaxed_in": "r²SCAN", "starting_structure": "a measured one from the Crystallography Open Database"}, "values": {"unscreened_plasma_energy_of_free_electrons_eV": 2.49, "least_unscreened_plasma_energy_over_polarisations_eV": 2.44, "polarisation_of_plasmon_and_onset": "none, as they are those of the mean ε", "lowest_plasmon_eV": 10.98, "interband_onset_eV": null, "reflectance_percent": {"450 nm": 49, "550 nm": 44, "633 nm": 47, "650 nm": 48}, "permittivity_at_633_nm": {"ε1": 0.91, "ε2": 13}, "dip_in_reflectance": {"wavelength_nm": 540, "reflectance_percent": 44}, "interband_ε2": {"0.5 eV": 46, "0.75 eV": 30, "1 eV": 21, "1.25 eV": 18, "1.5 eV": 18, "2 eV": 13, "3 eV": 14, "5 eV": 3.4}, "colour_CIELAB": {"L*": 73, "a*": 3, "b*": -4, "C*": 5}, "sunlight_absorbed_by_an_opaque_piece_percent": 49, "daylight_through_a_10_nm_film_percent": 33, "width_of_hyperbolic_range_eV": 0.0, "absorption_of_a_small_sphere_in_water_um2_per_um3": {"400 to 700 nm": 18, "700 to 1350 nm": 7.4}, "mean_interband_ε2_from_800_to_2500_nm": 24}, "ground_state": {"method": "r²SCAN", "program": "dft", "energy_above_hull_meV_per_atom": 0, "magnetic_order": "antiferromagnetic"}, "notes_on_the_results": {"notes": ["The DFT code found the electrons' ground state again for the spectrum, with its own PAW datasets, at the structure that an earlier build had relaxed. The spectrum's ε₁ includes, at each photon energy, the part from the empty bands above those that are summed, and from the atoms' cores where their datasets allow that.", "The free electrons' plasma energy is 2.49 eV (2.5 across c and 2.4 along c). The mean ε₁ first rises through zero at 1.12 eV, but with an ε₂ of 17 that is too damped to count as a plasmon. The lowest zero that is sharp, or has little loss, is the plasmon at 10.98 eV. By axis, the lowest plasmons are: 5.04 eV (a zero at 1.05 eV is too damped) across c and none under 8 eV (a zero at 0.62 eV is too damped) along c.", "Up to 8 eV, the mean ε₂ of the transitions between bands has a local peak of 5.3 at 5.6 eV. It is already over 1 at 0.3 eV, the lowest energy that is looked at, so no onset is given. A clear window, in which it stays under 1 just above the plasmon, is looked for only where the plasmon lies under 5 eV.", "At 633 nm, by axis, ε is −1.4 + 14i across c and 5.6 + 13i along c. Depending on the polarisation, it reflects 50% across c and 41% along c, a contrast of 9 points.", "Between 0.5 and 5 eV, a small sphere of it in water absorbs with its most prominent peak at 4.68 eV, where its cross-section for each volume is 112 μm² per μm³ and ε is −3.3 + 3.8i for the polarisation that absorbs most. The sphere's plasmon needs ε₁ near −3.5 and a small ε₂.", "From 1.58 eV to 2.22 eV, ε₁ is negative for one polarisation and positive for another, and that is the widest of several such stretches. But to count as hyperbolic it has to be larger in size than ε₂ in both, and no such range is 0.05 eV wide. Within that stretch it comes nearest at 1.92 eV, where ε is −1.5 + 14i across c and 5.2 + 13i along c.", "ε₁ only grazes zero at the plasmon of 10.98 eV, so a small change in ε₁ would remove that crossing. At energies just above the plasmon it stays under 0.02, and it turns negative again at 11.08 eV. Its widest positive stretch after that is from 11.62 eV to the spectrum's end, at 24.00 eV.", "The remaining notes are on the crystal's structure and ground state.", "The crystal's relaxation began in space group Pm-3m with 2 atoms in the primitive cell, and didn't keep that symmetry.", "Learned potentials relaxed some other structures of this formula and put them higher, and DFT didn't calculate them, so one may still be lower.", "Against the structure on which the magnetic orders were first compared, the lowest one's relaxation strains the crystal by up to 5.7%."]}, "run_times": {"this_property": ["r²SCAN single point with independent-particle optics (4 atoms, 1,728 k-points, 57 empty bands, k·p interpolation between the k-points, spin-polarised): 31 s on 16 vCPUs (Intel Xeon)."]}}